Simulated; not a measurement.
{"formula": "BiGeF5", "space_group": "P1", "property": "Seebeck coefficient against doping and temperature", "of": {"carriers": "holes"}, "method": {"name": "Boltzmann equation at a constant relaxation time, on r²SCAN's bands with spin–orbit coupling", "program": "The DFT code and BoltzTraP2 26.3.1", "known_error": "In our only tests with gaps over 1 eV in r²SCAN, on three oxides and TiCoSb, whose gaps reach 2.2 eV, it fell short of all 14 measured coefficients, typically by a third."}, "notes": ["BoltzTraP2 interpolated the bands from 384 k-points that symmetry leaves distinct, and misses further points near the edges by about 1 meV.", "Each mass is that of one parabolic band with as many holes and the same conductivity or Seebeck coefficient.", "The values without an axis are for grains of all orientations side by side. In so low a symmetry the axes are the conductivity's principal ones, which are found anew at each doping and temperature.", "While one sign of carrier conducts, the coefficient depends on how the relaxation time changes with energy, and not on its length. The second set of values has scattering in proportion to the density of states, which in doped crystals missed measurements by more, nearly always falling short, and sometimes had the wrong sign.", "Doping only moves the Fermi level in the static crystal's bands, which is crude at 10²¹ per cm³. Phonon drag and polarons are left out, and whether the crystal can be so doped or so heated isn't calculated.", "The remaining notes are on the crystal's structure and ground state.", "Without spin–orbit coupling, the gap in r²SCAN of a compound of Pb, Bi or Po can be far wider than the real one, as it is in PbTe and Bi₂Te₃.", "With spin–orbit coupling a gap in r²SCAN is usually too narrow, so it needn't be nearer the real one than the gap without."], "caution": "Some of these results are doubtful; see the notes after them.", "values": {"net_doping_per_cm3": [1e+18, 1e+19, 1e+20, 1e+21], "seebeck_coefficient_microvolt_per_K": {"300 K": [704, 506, 312, 139], "600 K": [780, 582, 384, 188], "900 K": [811, 613, 414, 216]}, "seebeck_coefficient_with_scattering_by_density_of_states_microvolt_per_K": {"300 K": [620, 422, 228, 71], "600 K": [736, 538, 342, 162], "900 K": [798, 600, 402, 214]}, "seebeck_coefficient_by_axis_microvolt_per_K": {"best conducting": {"300 K": [705, 507, 312, 140], "600 K": [782, 584, 386, 190], "900 K": [809, 610, 412, 212]}, "second": {"300 K": [699, 501, 306, 129], "600 K": [766, 567, 369, 171], "900 K": [798, 600, 401, 203]}, "third": {"300 K": [718, 521, 328, 160], "600 K": [806, 607, 410, 215], "900 K": [846, 647, 449, 251]}}, "conductivity_over_relaxation_time_1e18_per_ohm_m_s": {"300 K": [0.0055, 0.055, 0.53, 4.3], "600 K": [0.0034, 0.034, 0.34, 3.0], "900 K": [0.0026, 0.026, 0.26, 2.4]}, "conductivity_over_relaxation_time_by_axis_1e18_per_ohm_m_s": {"best conducting": {"300 K": [0.0088, 0.088, 0.86, 7.0], "600 K": [0.0056, 0.056, 0.56, 5.0], "900 K": [0.0043, 0.043, 0.42, 3.9]}, "second": {"300 K": [0.0057, 0.057, 0.55, 4.4], "600 K": [0.0033, 0.033, 0.32, 2.8], "900 K": [0.0023, 0.023, 0.23, 2.1]}, "third": {"300 K": [0.0019, 0.019, 0.19, 1.6], "600 K": [0.0014, 0.014, 0.14, 1.3], "900 K": [0.0012, 0.012, 0.12, 1.2]}}, "fermi_level_below_the_valence_band_top_eV": {"300 K": [-0.15, -0.09, -0.03, 0.05], "600 K": [-0.36, -0.25, -0.13, 0.0], "900 K": [-0.6, -0.42, -0.24, -0.05]}, "conductivity_mass_in_electron_masses": {"300 K": [5.1, 5.2, 5.3, 6.5], "600 K": [8.2, 8.2, 8.3, 9.3], "900 K": [11, 11, 11, 12]}, "seebeck_mass_in_electron_masses": {"300 K": [5.1, 5.1, 5.2, 5.5], "600 K": [4.6, 4.6, 4.6, 4.3], "900 K": [3.9, 3.9, 3.9, 3.7]}, "highest_power_factor_over_relaxation_time_1e10_W_per_m_K2_s": {"300 K": 8.6, "600 K": 11, "900 K": 11}, "doping_at_that_power_factor_per_cm3": {"300 K": 7e+20, "600 K": 1e+21, "900 K": 1e+21}, "seebeck_coefficient_at_that_power_factor_microvolt_per_K": {"300 K": 162, "600 K": 191, "900 K": 216}, "gap_of_these_bands_eV": 3.51}, "structure": {"cell": {"a": 4.938, "b": 6.8, "c": 7.163, "alpha": 97.31, "beta": 107.9, "gamma": 93.8}, "sites": [["Bi", "1a", 0, 0, 0], ["Bi", "1a", 0.4874, 0.4942, 0.0231], ["Ge", "1a", 0.1819, 0.736, 0.4634], ["Ge", "1a", 0.7424, 0.2378, 0.561], ["F", "1a", 0.0941, 0.2777, 0.7887], ["F", "1a", 0.1046, 0.9684, 0.3376], ["F", "1a", 0.0682, 0.8384, 0.6738], ["F", "1a", 0.1177, 0.6597, 0.0518], ["F", "1a", 0.3078, 0.3032, 0.1862], ["F", "1a", 0.5937, 0.4268, 0.6988], ["F", "1a", 0.6308, 0.0429, 0.6954], ["F", "1a", 0.6102, 0.8367, 0.9966], ["F", "1a", 0.7506, 0.2293, 0.0717], ["F", "1a", 0.7841, 0.6256, 0.3326]], "relaxed_in": "r²SCAN", "starting_structure": "a calculated one from the Alexandria database"}, "ground_state": {"method": "r²SCAN", "program": "dft", "energy_above_hull_meV_per_atom": 47, "magnetic_order": "none"}, "notes_on_the_results": {"notes": ["The holes are so heavy that they may hop rather than move in bands, which the calculation assumes.", "The bands have a gap of 3.51 eV, against a gap of 4.53 eV without spin–orbit coupling.", "Within 0.3 eV of their top, the valence bands have maxima at the zone-boundary point k = (0, 0, 0.5) (one valley), at a point near k = (0.31, −0.37, 0.05) (2 valleys, in one spin–orbit branch, 0.22 eV lower) and at the zone-boundary point k = (0.5, −0.5, 0) (one valley, in one spin–orbit branch, 0.23 eV lower). Here k is in the reciprocal axes of the conventional cell. Valleys with a barrier of under 15 meV between them count as one. Where the coupling parts the spins, a valley that is named for a point may lie beside it.", "The highest power factor is sought among the dopings of 10¹⁷ to 10²¹ per cm³ that give the coefficient the carriers' own sign, and leave the Fermi level within 0.5 eV of the gap. At 900 K it is still rising at one of those limits.", "The remaining notes are on the crystal's structure and ground state.", "The crystal's relaxation moved far from the starting structure."]}, "run_times": {"this_property": ["r²SCAN+SOC single point with band energies, 4 runs (14 atoms, 45 k-points): from 48 s (bands at 14 k-points) to 1.9 min (bands at 154 k-points) on 16 vCPUs (Intel Xeon), summing to 5.2 min.", "BoltzTraP2, band interpolation and Boltzmann transport (14 atoms, 10 bands, 384 irreducible k-points): 7 s on 4 vCPUs (Intel Xeon).", "BoltzTraP2, band interpolation and search for valleys (14 atoms, 10 bands, 384 irreducible k-points): 5 s on 4 vCPUs (Intel Xeon).", "Together these used 84 vCPU-minutes."]}}